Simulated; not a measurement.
{"material": "amorphous La₀.₈Y₀.₂O₁.₅ on Ge", "family": "amorphous insulators on silicon, germanium and other cubic channels", "design": {"channel": "Ge", "host": "La", "guest": "Y", "share": 0.2, "nitrogen": 0}, "what": "one cell of amorphous La₀.₈Y₀.₂O₁.₅", "formula": "La29Y7O54", "method": "Quenched from the melt with the learned potential PET-MAD, which also gave the vibrations, and relaxed with its cell in r²SCAN (our DFT code). The gap with vibrations is from one snapshot, so its difference from the gap at rest is noisy. A gap is at Γ. It passes over one filled level for every 20 anions, and up to as many empty ones that are spread over fewer than ten atoms. The optical permittivity is from r²SCAN in VASP.", "check_against_measurements": {"summary": "This method failed its check, against internal photoemission from one group on 12 channels and photoemission from seven groups on silicon. Between channels, a change in the insulator's conduction edge over the channel's valence edge was 0.68 eV off (root mean square), where 0.5 was allowed and predicting no change gives 0.70. A change of insulator was 0.69 eV off for electrons, against 0.64, and 0.87 for holes, against 0.92. Without silica, both were about twice as far off as predicting no change. Against internal photoemission, the conduction edges of insulators other than silica lay 0.5 eV too low on silicon, on average, and 0.5 eV too high on germanium. Barriers for holes were 0.7 eV too high on average, and Al₂O₃'s and HfO₂'s on silicon 0.9 to 2.3 eV too high. Nine of the alloy channels weren't compared, SiGe among them. The channel's gap, which the barrier for electrons subtracts, is unchecked, as are the density, the permittivity and the bonds.", "properties": {}}, "caveats": ["By our own rule, a cell is partly crystallised if its cations' strongest Bragg peak is over half a perfect crystal's. Glassy ones have 0.15 to 0.4 of it, and some lie between.", "The hybrid's gaps of these glasses can miss those of real films by about 2 eV either way. Silica's is 9.9 eV against a measured 8.9 (Afanas'ev and Stesmans, 2000)."], "quench_ps": 13.8, "partly_crystallised": false, "density_g_cm3": 5.965, "optical_permittivity_zz": 4.275, "gap_ev": {"r2scan": 3.865, "hse06": 4.832, "dielectric_dependent_pbe0": 5.429, "dielectric_dependent_pbe0_with_vibrations": 5.197}, "cations": {"La": {"anions_around": 6.276, "median_bond_angstrom": 2.455}, "Y": {"anions_around": 6.0, "median_bond_angstrom": 2.284}}, "largest_force_left_ev_angstrom": 0.02, "structure_from_learned_potential": {"lattice_angstrom": [[11.446, 0.0, 0.0], [0.0, 11.446, 0.0], [0.0, 0.0, 11.446]], "sites_fractional": [["La", 0.681, 0.9876, 0.0655], ["O", 0.7309, 0.1391, 0.2046], ["O", 0.0644, 0.7285, 0.7], ["La", 0.8668, 0.0323, 0.332], ["Y", 0.4533, 0.9777, 0.58], ["O", 0.7642, 0.725, 0.0162], ["La", 0.5318, 0.2791, 0.0489], ["O", 0.1123, 0.3496, 0.5457], ["O", 0.3151, 0.2268, 0.3179], ["O", 0.3978, 0.4585, 0.4878], ["O", 0.1566, 0.4513, 0.8537], ["La", 0.0296, 0.4613, 0.0206], ["O", 0.8959, 0.9592, 0.0534], ["O", 0.6316, 0.6025, 0.7774], ["La", 0.8006, 0.3102, 0.8393], ["La", 0.1429, 0.2216, 0.1883], ["O", 0.7752, 0.7849, 0.4974], ["La", 0.5408, 0.1335, 0.3276], ["La", 0.6544, 0.5567, 0.9799], ["O", 0.5945, 0.9772, 0.7139], ["O", 0.7359, 0.9003, 0.2483], ["La", 0.9792, 0.4292, 0.396], ["O", 0.5096, 0.8796, 0.0132], ["O", 0.0776, 0.0451, 0.2669], ["O", 0.6568, 0.1607, 0.9302], ["O", 0.8846, 0.2369, 0.4123], ["O", 0.9509, 0.9855, 0.5346], ["La", 0.2456, 0.9695, 0.365], ["La", 0.995, 0.7833, 0.5046], ["La", 0.3088, 0.2714, 0.5308], ["La", 0.334, 0.5293, 0.9276], ["Y", 0.7892, 0.3207, 0.21], ["O", 0.8862, 0.3546, 0.6503], ["O", 0.1977, 0.7879, 0.45], ["La", 0.5021, 0.4613, 0.6904], ["O", 0.5051, 0.7855, 0.5578], ["O", 0.4897, 0.0917, 0.1374], ["La", 0.5968, 0.522, 0.3464], ["La", 0.7128, 0.2817, 0.5305], ["La", 0.3474, 0.6628, 0.5203], ["O", 0.4955, 0.169, 0.548], ["O", 0.7394, 0.375, 0.0347], ["O", 0.9778, 0.3396, 0.1863], ["La", 0.3505, 0.998, 0.0136], ["O", 0.0865, 0.8964, 0.907], ["O", 0.3457, 0.3054, 0.7277], ["O", 0.852, 0.1162, 0.7328], ["O", 0.2851, 0.6059, 0.1055], ["La", 0.7692, 0.6299, 0.6345], ["La", 0.1596, 0.6848, 0.2444], ["Y", 0.0693, 0.9171, 0.1148], ["O", 0.802, 0.8081, 0.7466], ["O", 0.2651, 0.8628, 0.1671], ["O", 0.1415, 0.4938, 0.2988], ["O", 0.2656, 0.0341, 0.5545], ["O", 0.9072, 0.5351, 0.8494], ["La", 0.8271, 0.7166, 0.2034], ["Y", 0.2159, 0.2581, 0.8736], ["La", 0.0008, 0.1804, 0.6001], ["La", 0.1783, 0.9156, 0.7242], ["O", 0.3773, 0.6278, 0.7327], ["O", 0.7996, 0.5121, 0.2815], ["O", 0.0157, 0.6774, 0.0826], ["O", 0.123, 0.1179, 0.7624], ["O", 0.6568, 0.4865, 0.5411], ["O", 0.6407, 0.3053, 0.7159], ["O", 0.1509, 0.0916, 0.0355], ["O", 0.3826, 0.1768, 0.9318], ["O", 0.9932, 0.8173, 0.2876], ["La", 0.9731, 0.0785, 0.9044], ["La", 0.516, 0.1609, 0.777], ["La", 0.332, 0.4438, 0.2497], ["Y", 0.4396, 0.7293, 0.1458], ["O", 0.3657, 0.9283, 0.7785], ["O", 0.6898, 0.0276, 0.4623], ["O", 0.6343, 0.3197, 0.3408], ["O", 0.9968, 0.2784, 0.9238], ["O", 0.5123, 0.4648, 0.1575], ["O", 0.9515, 0.5845, 0.5223], ["La", 0.9328, 0.747, 0.8906], ["La", 0.5189, 0.7839, 0.8065], ["O", 0.6046, 0.7059, 0.2547], ["La", 0.0454, 0.5008, 0.6944], ["O", 0.3744, 0.6416, 0.3188], ["Y", 0.7709, 0.9601, 0.6365], ["Y", 0.622, 0.8428, 0.3952], ["O", 0.4825, 0.6597, 0.9732], ["O", 0.4522, 0.9526, 0.3836], ["O", 0.2361, 0.3572, 0.06], ["O", 0.505, 0.4147, 0.9008]]}, "structure_after_r2scan": {"lattice_angstrom": [[11.55, -0.081, 0.107], [-0.081, 11.806, 0.211], [0.107, 0.211, 11.263]], "sites_fractional": [["La", 0.6755, 0.9973, 0.0693], ["O", 0.7162, 0.1335, 0.2198], ["O", 0.0972, 0.7785, 0.6941], ["La", 0.8561, 0.0205, 0.3254], ["Y", 0.4624, 0.9807, 0.5858], ["O", 0.7883, 0.7475, 0.988], ["La", 0.5252, 0.2897, 0.0588], ["O", 0.1103, 0.3292, 0.5343], ["O", 0.3209, 0.2412, 0.3258], ["O", 0.3773, 0.4687, 0.4897], ["O", 0.165, 0.4569, 0.856], ["La", 0.0234, 0.4551, 0.0226], ["O", 0.8913, 0.0196, 0.0908], ["O", 0.6343, 0.6081, 0.7666], ["La", 0.7865, 0.3147, 0.8446], ["La", 0.1501, 0.2239, 0.1982], ["O", 0.7332, 0.6948, 0.427], ["La", 0.5366, 0.1333, 0.3307], ["La", 0.6662, 0.5674, 0.9737], ["O", 0.6017, 0.9718, 0.7296], ["O", 0.7101, 0.8826, 0.2427], ["La", 0.978, 0.4333, 0.3957], ["O", 0.5098, 0.8804, 0.0253], ["O", 0.0826, 0.0529, 0.2821], ["O", 0.6566, 0.1672, 0.9368], ["O", 0.8728, 0.2284, 0.4091], ["O", 0.9396, 0.9807, 0.5245], ["La", 0.2468, 0.9578, 0.3666], ["La", 0.0035, 0.7827, 0.5207], ["La", 0.3029, 0.2545, 0.5424], ["La", 0.3357, 0.5313, 0.9506], ["Y", 0.7927, 0.3081, 0.2179], ["O", 0.8755, 0.3498, 0.6387], ["O", 0.1975, 0.7728, 0.4277], ["La", 0.4935, 0.4601, 0.6955], ["O", 0.4966, 0.7961, 0.5795], ["O", 0.4864, 0.0911, 0.1415], ["La", 0.6144, 0.5227, 0.3365], ["La", 0.7019, 0.2822, 0.5319], ["La", 0.3484, 0.6676, 0.526], ["O", 0.5019, 0.1658, 0.553], ["O", 0.737, 0.3798, 0.0415], ["O", 0.9834, 0.3301, 0.1893], ["La", 0.3558, 0.0003, 0.0228], ["O", 0.0547, 0.9125, 0.9177], ["O", 0.3488, 0.3013, 0.7295], ["O", 0.8478, 0.11, 0.7323], ["O", 0.3073, 0.6229, 0.1343], ["La", 0.7702, 0.6072, 0.6147], ["La", 0.146, 0.6947, 0.2223], ["Y", 0.0616, 0.9462, 0.1205], ["O", 0.84, 0.7895, 0.6815], ["O", 0.2424, 0.883, 0.1657], ["O", 0.1342, 0.5112, 0.2977], ["O", 0.2719, 0.0324, 0.5578], ["O", 0.9024, 0.5312, 0.8395], ["La", 0.8239, 0.7162, 0.1963], ["Y", 0.2201, 0.2623, 0.882], ["La", 0.987, 0.1722, 0.5845], ["La", 0.1842, 0.9468, 0.7405], ["O", 0.3784, 0.6252, 0.7352], ["O", 0.8167, 0.4916, 0.2858], ["O", 0.0139, 0.6522, 0.0687], ["O", 0.1209, 0.1398, 0.7569], ["O", 0.6444, 0.4707, 0.5405], ["O", 0.6296, 0.3044, 0.7236], ["O", 0.1509, 0.1106, 0.0297], ["O", 0.3833, 0.1835, 0.941], ["O", 0.9825, 0.8271, 0.2712], ["La", 0.9665, 0.0974, 0.9064], ["La", 0.5177, 0.1524, 0.7874], ["La", 0.3261, 0.4487, 0.2803], ["Y", 0.4703, 0.7266, 0.1424], ["O", 0.3719, 0.9455, 0.7934], ["O", 0.6824, 0.9892, 0.4741], ["O", 0.6327, 0.3178, 0.3371], ["O", 0.9887, 0.2946, 0.9], ["O", 0.4867, 0.4501, 0.1683], ["O", 0.9736, 0.5822, 0.5417], ["La", 0.9481, 0.7381, 0.8698], ["La", 0.5124, 0.7785, 0.7999], ["O", 0.6381, 0.646, 0.1643], ["La", 0.0401, 0.4584, 0.7002], ["O", 0.4689, 0.6884, 0.3464], ["Y", 0.7729, 0.9592, 0.6439], ["Y", 0.6026, 0.8244, 0.4012], ["O", 0.4884, 0.6595, 0.9675], ["O", 0.4479, 0.9563, 0.3898], ["O", 0.2326, 0.364, 0.0653], ["O", 0.5022, 0.4253, 0.9086]]}, "run_times": ["r²SCAN and HSE06 on the channel's crystal in our DFT code (8 atoms): 44 s on 16 vCPUs (Intel Xeon).", "melt, quench and vibrations of the glass with PET-MAD, 6 runs (90 atoms): 1,531 to 1,682 s each on 4 vCPUs (AMD EPYC).", "r²SCAN relaxation of the glass in our DFT code, 6 runs (90 atoms): 115 to 492 s each on 16 vCPUs (AMD EPYC).", "levels of the glass in our DFT code, once with HSE06 and twice with dielectric-dependent PBE0, 6 runs (90 atoms): 257 to 524 s each on 16 vCPUs (AMD EPYC, Intel Xeon).", "melt and quench of the insulator on the channel with PET-MAD, 10 runs (214 atoms): 739 to 1,853 s each on 16 vCPUs (AMD EPYC, Intel Xeon).", "r²SCAN relaxation of the stack in our DFT code, 10 runs (214 atoms): 331 to 836 s each on 16 vCPUs (AMD EPYC, Intel Xeon)."]}